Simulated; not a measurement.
{"formula": "CdAs2", "space_group": "P4_12_12", "property": "phonon spectrum", "method": {"name": "harmonic phonons by finite displacements in r²SCAN+rVV10", "program": "The DFT code for the forces and phonopy 4.13 for the interpolation, with our own scripts for the force constants and sums", "known_error": "In our tests of r²SCAN on insulators without moments, the highest optical frequency at Γ, without any longitudinal shift, was typically 1.3% from the measured one (91 crystals) and the entropy at 298 K 1.2% (62), with nine in ten within about 6 and 4%, but one soft polar mode was 30% too low."}, "notes": ["The force constants are from frozen waves at 6 distinct wavevectors, on a superlattice that is at least 11 Å across.", "The LO–TO splitting is from Born charges and ε∞ found by perturbation theory with r²SCAN.", "The sums over the modes are given whether or not the crystal survives to each temperature, and leave out anharmonicity and thermal expansion.", "An instability between the calculated wavevectors could be missed, as could a weak one to a uniform strain.", "The Debye temperature is that of a Debye spectrum with the same mean frequency, and can lie far from the usual one, which rests on the sound waves.", "The dispersion's lines are in the reciprocal axes of the conventional cell, and run from Γ up to the wave that doubles the primitive cell. A point with * is interpolated, which is least sure for the lowest branches, and can make a real mode imaginary. At ζ = 0 the longitudinal modes have their shift for that direction.", "The remaining notes are on the crystal's structure and ground state.", "The gap in r²SCAN+rVV10 is typically 20 to 30% too narrow, by our tests."], "caution": "The crystal's structure or ground state is in some doubt; see the notes after the results.", "values": {"has_imaginary_modes": false, "highest_frequency_cm-1": 269, "optical_frequencies_at_gamma_cm-1": [27, 28, 30, 32, 41, 41, 52, 56, 56, 58, 59, 59, 59, 62, 63, 64, 64, 64, 67, 67, 72, 73, 73, 74, 114, 121, 133, 133, 134, 135, 152, 152, 154, 169, 172, 172, 174, 184, 184, 185, 186, 192, 192, 192, 193, 199, 202, 202, 202, 215, 216, 216, 216, 238, 238, 238, 240, 252, 253, 253, 255, 258, 258, 258, 259, 262, 266, 266, 269], "frequencies_at_zone_boundary_cm-1": {"Z": [16, 16, 16, 16, 32, 32, 38, 38, 39, 39, 55, 55, 59, 59, 60, 60, 61, 61, 64, 64, 66, 66, 71, 71, 72, 72, 94, 94, 131, 131, 134, 134, 140, 140, 159, 159, 170, 170, 174, 174, 184, 184, 186, 186, 192, 192, 193, 193, 200, 200, 204, 204, 216, 216, 216, 216, 238, 238, 239, 239, 252, 252, 254, 254, 258, 258, 259, 259, 264, 264, 268, 268], "M": [30, 30, 44, 44, 48, 48, 51, 51, 54, 54, 56, 56, 62, 62, 63, 63, 64, 64, 65, 65, 68, 68, 73, 73, 113, 113, 118, 118, 118, 118, 122, 122, 146, 146, 147, 147, 166, 166, 167, 167, 179, 179, 179, 179, 192, 192, 192, 192, 210, 210, 211, 211, 215, 215, 215, 215, 244, 244, 244, 244, 247, 247, 247, 247, 262, 262, 263, 263, 263, 263, 265, 265], "A": [36, 36, 36, 36, 50, 50, 50, 50, 55, 55, 55, 55, 62, 62, 62, 62, 64, 64, 64, 64, 71, 71, 71, 71, 115, 115, 115, 115, 121, 121, 121, 121, 146, 146, 146, 146, 167, 167, 167, 167, 179, 179, 179, 179, 192, 192, 192, 192, 210, 210, 210, 210, 215, 215, 215, 215, 244, 244, 244, 244, 247, 247, 247, 247, 262, 262, 262, 262, 264, 264, 264, 264], "X": [39, 39, 42, 42, 42, 42, 48, 48, 53, 53, 58, 58, 60, 60, 65, 65, 66, 66, 70, 70, 72, 72, 81, 81, 103, 103, 111, 111, 114, 114, 125, 125, 144, 144, 154, 154, 158, 158, 171, 171, 178, 178, 188, 188, 189, 189, 197, 197, 202, 202, 209, 209, 211, 211, 213, 213, 240, 240, 242, 242, 242, 242, 248, 248, 259, 259, 264, 264, 264, 264, 266, 266], "R": [39, 39, 41, 41, 43, 43, 47, 47, 54, 54, 56, 56, 62, 62, 63, 63, 66, 66, 70, 70, 71, 71, 81, 81, 106, 106, 106, 106, 117, 117, 124, 124, 144, 144, 154, 154, 158, 158, 171, 171, 178, 178, 188, 188, 189, 189, 197, 197, 202, 202, 209, 209, 211, 211, 213, 213, 240, 240, 242, 242, 242, 242, 248, 248, 259, 259, 264, 264, 265, 265, 265, 265]}, "dispersion_cm-1": {"(ζ, 0, 0)": {"ζ = 0": [0, 0, 0, 27, 28, 30, 32, 41, 41, 52, 56, 56, 58, 59, 59, 59, 62, 63, 64, 64, 65, 67, 67, 72, 73, 73, 74, 114, 121, 133, 134, 135, 138, 152, 152, 155, 169, 172, 174, 174, 185, 185, 185, 186, 192, 192, 192, 193, 199, 202, 202, 202, 215, 216, 216, 218, 238, 238, 239, 240, 252, 253, 253, 255, 258, 258, 258, 259, 262, 266, 266, 269], "ζ = 1/4*": [27, 31, 34, 36, 38, 41, 43, 49, 52, 52, 53, 56, 58, 59, 62, 64, 64, 65, 66, 67, 68, 69, 73, 74, 75, 85, 86, 119, 119, 129, 134, 135, 137, 146, 147, 153, 168, 169, 172, 173, 178, 181, 183, 188, 191, 193, 196, 198, 199, 201, 202, 205, 213, 214, 216, 217, 238, 239, 239, 240, 248, 248, 250, 251, 258, 259, 260, 261, 264, 266, 267, 268], "ζ = 1/2": [39, 39, 42, 42, 42, 42, 48, 48, 53, 53, 58, 58, 60, 60, 65, 65, 66, 66, 70, 70, 72, 72, 81, 81, 103, 103, 111, 111, 114, 114, 125, 125, 144, 144, 154, 154, 158, 158, 171, 171, 178, 178, 188, 188, 189, 189, 197, 197, 202, 202, 209, 209, 211, 211, 213, 213, 240, 240, 242, 242, 242, 242, 248, 248, 259, 259, 264, 264, 264, 264, 266, 266]}, "(ζ, ζ, 0)": {"ζ = 0": [0, 0, 0, 27, 28, 30, 32, 41, 41, 52, 56, 56, 58, 59, 59, 59, 62, 63, 64, 64, 65, 67, 67, 72, 73, 73, 74, 114, 121, 133, 134, 135, 138, 152, 152, 155, 169, 172, 174, 174, 185, 185, 185, 186, 192, 192, 192, 193, 199, 202, 202, 202, 215, 216, 216, 218, 238, 238, 239, 240, 252, 253, 253, 255, 258, 258, 258, 259, 262, 266, 266, 269], "ζ = 1/4*": [32, 33, 35, 40, 41, 42, 42, 48, 50, 55, 56, 58, 58, 61, 62, 64, 64, 67, 69, 69, 72, 73, 75, 76, 79, 96, 98, 118, 120, 127, 129, 133, 137, 140, 149, 155, 166, 168, 169, 170, 175, 178, 184, 188, 193, 194, 195, 196, 201, 204, 206, 209, 213, 213, 215, 215, 240, 240, 240, 241, 247, 247, 249, 249, 260, 260, 261, 261, 264, 266, 266, 268], "ζ = 1/2": [30, 30, 44, 44, 48, 48, 51, 51, 54, 54, 56, 56, 62, 62, 63, 63, 64, 64, 65, 65, 68, 68, 73, 73, 113, 113, 118, 118, 118, 118, 122, 122, 146, 146, 147, 147, 166, 166, 167, 167, 179, 179, 179, 179, 192, 192, 192, 192, 210, 210, 211, 211, 215, 215, 215, 215, 244, 244, 244, 244, 247, 247, 247, 247, 262, 262, 263, 263, 263, 263, 265, 265]}, "(0, 0, ζ)": {"ζ = 0": [0, 0, 0, 27, 28, 30, 32, 41, 41, 52, 56, 56, 58, 59, 59, 59, 63, 64, 64, 64, 64, 67, 67, 72, 73, 73, 74, 114, 121, 133, 133, 134, 135, 152, 152, 162, 169, 172, 172, 174, 184, 184, 185, 186, 192, 192, 193, 193, 199, 202, 202, 205, 215, 216, 216, 216, 238, 238, 238, 240, 252, 253, 253, 255, 258, 258, 258, 259, 262, 266, 266, 269], "ζ = 1/4*": [8, 8, 16, 23, 23, 34, 35, 40, 41, 46, 53, 57, 58, 59, 59, 60, 61, 62, 64, 65, 65, 66, 70, 71, 71, 73, 82, 106, 127, 132, 134, 135, 135, 146, 156, 161, 169, 171, 173, 174, 184, 185, 185, 186, 192, 192, 193, 193, 199, 201, 203, 204, 215, 216, 216, 216, 238, 238, 239, 240, 252, 253, 254, 254, 258, 258, 258, 259, 263, 265, 267, 269], "ζ = 1/2": [16, 16, 16, 16, 32, 32, 38, 38, 39, 39, 55, 55, 59, 59, 60, 60, 61, 61, 64, 64, 66, 66, 71, 71, 72, 72, 94, 94, 131, 131, 134, 134, 140, 140, 159, 159, 170, 170, 174, 174, 184, 184, 186, 186, 192, 192, 193, 193, 200, 200, 204, 204, 216, 216, 216, 216, 238, 238, 239, 239, 252, 252, 254, 254, 258, 258, 259, 259, 264, 264, 268, 268]}}, "density_of_states": {"bin_width_cm-1": 20, "percent_of_modes": [0, 5, 13, 16, 2, 5, 5, 5, 8, 9, 11, 2, 12, 9]}, "mean_frequency_cm-1": 149, "mean_frequency_by_element_cm-1": {"Cd": 100, "As": 174}, "debye_temperature_of_the_mean_frequency_K": 286, "widest_gap_cm-1": 20, "branch_groups": [{"branches": 56, "range_cm-1": [0, 218], "kinetic_energy_percent": {"As": 58, "Cd": 42}}, {"branches": 16, "range_cm-1": [238, 269], "kinetic_energy_percent": {"As": 97}}], "zero_point_energy_meV_per_atom": 27.7, "vibrational_free_energy_meV_per_atom": {"50 K": 27, "100 K": 21, "200 K": -3, "298 K": -38, "600 K": -187, "1000 K": -446}, "vibrational_entropy_J_per_K_mol_atoms": {"50 K": 6.4, "100 K": 15.5, "200 K": 29.3, "298 K": 38.5, "600 K": 55.4, "1000 K": 68.1}, "isochoric_heat_capacity_J_per_K_mol_atoms": {"50 K": 9.4, "100 K": 16.9, "200 K": 22.2, "298 K": 23.6, "600 K": 24.6, "1000 K": 24.8}, "isochoric_specific_heat_at_298_K_J_per_g_K": 0.27, "mean_on_site_force_constant_N_per_m": {"Cd": 88, "As": 159}, "rms_displacement_along_one_axis_at_298_K_Å": {"Cd": 0.128, "As": 0.109}, "rms_displacement_along_one_axis_at_0_K_Å": {"Cd": 0.046, "As": 0.044}, "rms_displacement_by_axis_at_298_K_Å": {"Cd": {"c": 0.124, "perpendicular to c": 0.13}, "As": {"c": 0.112, "perpendicular to c": 0.107}}}, "structure": {"cell": {"a": 5.607, "c": 20.621}, "sites": [["Cd", "8b", 0.1271, 0.3559, 0.299], ["As", "8b", 0.0069, 0.0255, 0.1269], ["As", "8b", 0.1844, 0.7104, 0.0605]], "relaxed_in": "r²SCAN+rVV10", "starting_structure": "a guess, made by putting other elements into another crystal's structure, and relaxing or resizing it with learned potentials"}, "ground_state": {"method": "r²SCAN+rVV10", "program": "dft", "energy_above_hull_meV_per_atom": 22, "magnetic_order": "none"}, "notes_on_the_results": {"notes": ["The optical frequencies at Γ are without the shift of the longitudinal modes, which takes none above the highest.", "The zone's boundary is listed only where a wave doubles the cell. The softest mode there has 57% of its kinetic energy on As and 43% on Cd, and moves the atoms mostly perpendicular to c.", "The remaining notes are on the crystal's structure and ground state.", "The crystal lies 22 meV per atom above another structure of this formula, one from the Materials Project in space group I4_122."]}, "run_times": {"this_property": ["r²SCAN+rVV10 single point, 84 runs: from 26 s (24 atoms, 64 k-points) to 5.8 min (48 atoms, 32 k-points) on 16 vCPUs, summing to 3.3 h.", "r²SCAN DFPT permittivity and Born charges with their ground state (24 atoms, 32 k-points, 192-point k-mesh for the density and further k-points of its own for the field's response): 6.2 min on 16 vCPUs (Intel Xeon).", "phonopy, phonon spectrum and thermal properties from given force constants (24 atoms): 3 s on 4 vCPUs (AMD EPYC).", "phonopy, phonon density of states from given force constants (24 atoms): 2 s on 4 vCPUs (AMD EPYC).", "phonopy, phonon dispersion from given force constants (24 atoms): 2 s on 4 vCPUs (AMD EPYC).", "Together these used 54 vCPU-hours."]}}